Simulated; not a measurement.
{"formula": "Cu2CdB2O6", "space_group": "P2_1/c", "property": "refractive index and optical absorption", "method": {"name": "r²SCAN by independent particles, moved to HSE06's gap, without excitons, local fields, phonons or spin–orbit coupling", "program": "dft", "known_error": "We have no test on magnets, and in our tests on 54 other crystals with direct gaps over 1.2 eV, it missed the refractive index measured below the gap by 3% on average."}, "notes": ["The onsets share the error of HSE06's gap. In our tests on nine magnetic oxides of copper, HSE06's gap was always wider than the measured one, by 1.4 eV on average.", "The remaining notes are on the crystal's structure and ground state.", "r²SCAN can choose the wrong magnetic order, or give one to a crystal that really has none."], "caution": "Some of these results are doubtful; see the notes after them.", "values": {"refractive_index_at_long_wavelengths": 1.84, "electronic_permittivity": 3.38, "refractive_index_at_589_nm": 1.88, "refractive_index_at_589_nm_by_polarisation": {"at 30° from a": 1.72, "at 34° from c": 1.94, "along b": 1.98}, "birefringence_at_long_wavelengths": 0.232, "birefringence_at_589_nm": 0.266, "abbe_number": 24, "onset_of_direct_absorption_at_1_per_μm_eV": 3.64, "onset_above_band_gap_eV": 0.01, "onset_of_direct_absorption_at_10_per_μm_eV": 3.69, "direct_absorption_at_589_nm_per_μm": 0, "efficiency_of_an_ideal_solar_cell_0.5_μm_thick_by_direct_absorption_percent": 0.7}, "structure": {"cell": {"a": 3.45, "b": 15.113, "c": 9.337, "beta": 93.67}, "sites": [["Cu", "4e", 0.1825, 0.2464, 0.1318], ["Cu", "4e", 0.1853, 0.0404, 0.6338], ["Cd", "4e", 0.2933, 0.6313, 0.6149], ["B", "4e", 0.2896, 0.6528, 0.0815], ["B", "4e", 0.3923, 0.0889, 0.1853], ["O", "4e", 0.1563, 0.5731, 0.0333], ["O", "4e", 0.1837, 0.1495, 0.734], ["O", "4e", 0.2153, 0.124, 0.0625], ["O", "4e", 0.2413, 0.7301, 0.0092], ["O", "4e", 0.4569, 0.0035, 0.2136], ["O", "4e", 0.4952, 0.6579, 0.2172]], "relaxed_in": "r²SCAN", "starting_structure": "a measured one from the Crystallography Open Database"}, "ground_state": {"method": "r²SCAN", "program": "dft", "energy_above_hull_meV_per_atom": 31, "magnetic_order": "antiferromagnetic"}, "notes_on_the_results": {"notes": ["Every transition is moved up by 2.19 eV, which makes the least direct gap 3.63 eV, as in HSE06. That is also its band gap.", "The transition across r²SCAN's least direct gap, at Γ, is forbidden or nearly so: its Kane energy 2|p|²/m is under 0.01 eV. No transition at that point up to 3.0 eV higher has a mean Kane energy of 1 eV. But absorption is strong just above that gap, so the transition across the least direct gap doesn't describe the edge.", "The polarisations' onsets lie close together: their spread, from where one reaches 1 per μm to where all do, is 0.05 eV.", "Up to 11 eV, the mean ε₂, smoothed by 0.1 eV, has 5 peaks, of which the lowest in energy and the most prominent are 1.1 at 3.8 eV, 1.2 at 4.3 eV, 2.2 at 5.4 eV and 1.6 at 7.0 eV.", "The shift exceeds the gap that it corrects, so the strength of the absorption near the edge is uncertain. Where that absorption is strong, the index is uncertain too, even at long wavelengths. In a magnet one shift for all transitions is crude, and those within an ion's own shell, which colour many such crystals, are missing. Local fields, which are strong in a molecule or a molecular ion, would lower the index most along its bonds, and can halve the birefringence.", "The remaining notes are on the crystal's structure and ground state.", "Without a U, the gap in r²SCAN of a compound with moments on an open d shell can be several times too narrow."]}, "run_times": {"this_property": ["HSE06 single point with band energies (44 atoms, 20 k-points, bands at 9 k-points, spin-polarised): 2.4 min on 32 vCPUs (AMD EPYC).", "r²SCAN single point with independent-particle optics (44 atoms, 88 k-points, 313 bands, k·p interpolation between the k-points, spin-polarised): 4.2 min on 16 vCPUs (AMD EPYC).", "r²SCAN single point with independent-particle optics (44 atoms, 88 k-points, 1 k-point for the optics, 54 empty bands, spin-polarised): 3.9 min on 16 vCPUs (AMD EPYC).", "Together these used 3.4 vCPU-hours."]}}